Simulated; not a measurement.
{"formula": "Tb3InS6", "space_group": "Pnnm", "property": "band gap", "method": {"name": "HSE06, without phonons or spin–orbit coupling", "program": "our DFT code", "known_error": "In our tests on six semiconductors with 4f electrons in the core, HSE06's gap was narrower than the measured one, mostly an edge of absorption, by 0.35 eV on average and by up to 0.6."}, "notes": ["Real 4f levels can lie within the gap, and absorb light below it.", "The gap with spin–orbit coupling isn't calculated, since our PAW files with 4f electrons in the core are only scalar-relativistic.", "Spin–orbit coupling, which is left out, may narrow this gap.", "The remaining notes are on the crystal's structure and ground state.", "Tb is calculated as trivalent, with its 4f electrons held in the core, so their moment and levels are left out. Its PAW file is pslibrary's, regenerated with an added f projector that was set by agreement with VASP."], "structure": {"cell": {"a": 13.525, "b": 16.493, "c": 3.856}, "sites": [["Tb", "4g", 0.2489, 0.1068, 0], ["Tb", "4g", 0.3106, 0.8539, 0], ["Tb", "4g", 0.4606, 0.2759, 0], ["In", "2a", 0, 0, 0], ["In", "2c", 0, 0.5, 0], ["S", "4g", 0.1122, 0.2536, 0], ["S", "4g", 0.1118, 0.8829, 0], ["S", "4g", 0.182, 0.7132, 0], ["S", "4g", 0.1917, 0.4796, 0], ["S", "4g", 0.4041, 0.5859, 0], ["S", "4g", 0.4798, 0.1046, 0]], "relaxed_in": "r²SCAN", "starting_structure": "a calculated one from the Materials Project"}, "values": {"band_gap_eV": 1.78, "gap_type": "direct", "valence_top_at": "Γ", "conduction_bottom_at": "Γ", "least_direct_gap_eV": 1.78, "band_gap_with_spin_orbit_eV": null}, "ground_state": {"method": "r²SCAN", "program": "our DFT code", "energy_above_hull_meV_per_atom": 0, "band_gap_eV": 1.31, "magnetic_order_without_4f_moments": "none"}, "notes_on_the_results": {"notes": ["The remaining notes are on the crystal's structure and ground state.", "The crystal's relaxation began in space group P2_12_12 with 40 atoms in the primitive cell, and ended within 0.03 Å of the higher symmetry of space group Pnnm."]}, "run_times": {"this_property": ["Our DFT code, HSE06 single point with band energies (40 atoms, 10 k-points, bands at 7 k-points): 10 min on 32 vCPUs (AMD EPYC)."]}}